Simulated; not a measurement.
{"formula": "YMnAl3", "space_group": "Pnma", "property": "relaxed structure and formation energy", "method": {"name": "r²SCAN", "program": "dft", "known_error": "On magnetic metals in our tests, it missed measured formation enthalpies by 0.08 eV per atom and volumes by 2% on average. Its competing phases and elements may have used any of our builds. Put on one zero, their energies agreed within 0.13 meV per atom in nine of ten, but about one magnetic run in fifty ended in another state."}, "notes": ["A learned potential took the relaxation's first steps, and DFT finished it. No distortion of lower symmetry was looked for, except any that an order of spins or orbitals brings, so the crystal may be unstable against one.", "The hull is built from a list of measured and predicted phases of these elements, in the same method. Most of those were relaxed by a learned potential and then loosely by DFT, which in a few left the potential's cell as it was.", "In our tests the cohesive energies of 22 transition metals missed by 0.4 eV per atom on average, and a compound carries its elements' errors in proportion.", "The states at the Fermi level are averaged over about 0.1 eV.", "A label such as Al1 counts that element's sites, in the structure's order.", "The formation energy is relative to hcp Y (ferromagnetic in r²SCAN, unlike the real metal; the moments lower that metal by about 40 meV per Y atom), antiferromagnetic δ-Mn (lower in r²SCAN than its usual form) and fcc Al.", "Our list of phases has no other structure of this formula, so none was compared.", "r²SCAN can give a metal moments that are too large, or that the real one lacks, and can choose the wrong order."], "values": {"formation_energy_eV_per_atom": -0.364, "energy_above_hull_meV_per_atom": 114, "cohesive_energy_eV_per_atom": 3.99, "band_gap_eV": 0.0, "states_at_fermi_level_per_eV_per_atom": 0.44, "unenhanced_sommerfeld_coefficient_mJ_per_K2_per_mol_of_atoms": 1.04, "density_g_per_cm3": 3.99, "volume_Å3_per_atom": 18.73, "magnetic_order": "ferromagnetic", "kind_of_order_is_decided_in_this_method": true, "net_moment_μB_per_formula_unit": 2.98, "dimensions_of_bonding": 3, "is_polar": false, "nearest_neighbours_Å": {"Mn–Al": 2.47, "Y–Mn": 3.07}, "neighbours": {"Y": "2 Mn at 3.07 Å, 11 Al at 3.08 to 3.81 Å and 2 Y at 3.81 Å", "Mn": "7 Al at 2.47 to 2.58 Å and 2 Y at 3.07 Å", "Al1": "3 Mn (1 at 2.52 and 2 at 2.57 Å), 6 Al at 2.64 to 3.03 Å and 3 Y (2 at 3.08 and 1 at 3.30 Å) [distorted cuboctahedron]", "Al2": "2 Mn at 2.58 Å, 6 Al at 2.64 to 2.99 Å and 4 Y (2 at 3.09, 1 at 3.43 and 1 at 3.81 Å)", "Al3": "2 Mn at 2.47 and 2.48 Å (161° apart), 6 Al (2 at 2.94, 2 at 2.96 and 2 at 2.99 Å) and 4 Y (2 at 3.31, 1 at 3.34 and 1 at 3.39 Å) [distorted cuboctahedron]"}, "lowest_mixture_of_other_formulas": [{"formula": "YAl2", "space_group": "Fd-3m", "share_of_atoms": 0.6, "formation_energy_eV_per_atom": -0.581, "structure_is_from": "the Materials Project"}, {"formula": "MnAl", "space_group": "P4/mmm", "share_of_atoms": 0.4, "formation_energy_eV_per_atom": -0.324, "structure_is_from": "the Materials Project"}], "energy_above_that_mixture_meV_per_atom": 114}, "structure": {"cell": {"a": 8.41, "b": 4.108, "c": 10.843}, "sites": [["Y", "4c", 0.1898, 0.25, 0.0126], ["Mn", "4c", 0.1177, 0.25, 0.365], ["Al", "4c", 0.058, 0.25, 0.5926], ["Al", "4c", 0.353, 0.25, 0.7227], ["Al", "4c", 0.3932, 0.25, 0.2823]], "relaxed_in": "r²SCAN", "before_relaxation": {"source": "a calculated one from the Alexandria database", "space_group": "Pnma", "cell": {"a": 8.391, "b": 4.05, "c": 10.861}, "sites": [["Y", "4c", 0.1925, 0.25, 0.0132], ["Mn", "4c", 0.1273, 0.25, 0.3613], ["Al", "4c", 0.0486, 0.25, 0.5861], ["Al", "4c", 0.345, 0.25, 0.7245], ["Al", "4c", 0.399, 0.25, 0.2788]]}}, "notes_on_the_results": {"notes": ["The relaxed crystal is itself among the listed phases, one built by analogy with a form of YNiAl₃."]}, "run_times": {"relaxation_and_ground_state": ["The learned potential PET-OMat, first guess at the structure, which DFT may not use (20 atoms): 9 s on 4 vCPUs (AMD EPYC).", "r²SCAN single point (20 atoms, 36 k-points, spin-polarised): 31 s on 4 vCPUs (Intel Xeon).", "r²SCAN single point, 15 runs (spin-polarised): from 9 s (20 atoms, 128 k-points, light settings) to 2.3 min (40 atoms, 120 k-points) on 16 vCPUs, summing to 10 min.", "r²SCAN relaxation, 2 runs (spin-polarised): 50 s (20 atoms, 120 k-points, 6 steps) and 52 s (40 atoms, 56 k-points, 5 steps) on 16 vCPUs (Intel Xeon).", "r²SCAN single point with band energies (20 atoms, 240 k-points, bands at 147 k-points, spin-polarised): 45 s on 16 vCPUs (Intel Xeon).", "Together these used 3.4 vCPU-hours."]}}